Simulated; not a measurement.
{"formula": "Ta3Nb2Mo", "space_group": "P2_1/m", "property": "plasma frequency and Fermi velocity", "method": {"name": "r²SCAN", "program": "The DFT code and BoltzTraP2 26.3.1", "known_error": "In our tests on 28 metals, its plasma frequencies missed the measured ones by 13% in the median and were mostly too high, most of all in the magnets Fe and FeSn, at 1.7 and 2.6 times the measured."}, "notes": ["BoltzTraP2 interpolated the bands from 15129 irreducible k-points. The sums over the Fermi surface are at 300 K, without spin–orbit coupling. The plasma frequency is Drude's, unscreened. All electrons are taken to have one mean free path λ, which isn't calculated. Correlations that make electrons heavier are left out."], "structure": {"cell": {"a": 5.648, "b": 4.612, "c": 8.094, "beta": 90.07}, "sites": [["Ta", "2e", 0.0007, 0.25, 0.263], ["Ta", "2e", 0.4972, 0.25, 0.2444], ["Ta", "2e", 0.6738, 0.25, 0.5773], ["Nb", "2e", 0.3243, 0.25, 0.9101], ["Nb", "2e", 0.8246, 0.25, 0.92], ["Mo", "2e", 0.1715, 0.25, 0.5839]], "relaxed_in": "r²SCAN", "starting_structure": "a calculated one from the Alexandria database"}, "values": {"plasma_frequency_eV": 4.86, "rms_fermi_velocity_1e5_m_per_s": 3.97, "resistivity_times_mean_free_path_1e-16_ohm_m2": 9.04, "lowest_plasma_frequency_eV": 4.63, "highest_plasma_frequency_eV": 5.24, "resistivity_times_mean_free_path_along_best_axis_1e-16_ohm_m2": 8.11, "resistivity_times_mean_free_path_along_worst_axis_1e-16_ohm_m2": 9.8}, "ground_state": {"method": "r²SCAN", "program": "dft", "energy_above_hull_meV_per_atom": 18, "magnetic_order": "none"}, "notes_on_the_results": {"notes": ["The plasma frequency is 5.24 eV at 11° from the normal to the bc plane, 4.70 at 11° from c and 4.63 along b, with a root mean square of 4.86. On their own k-mesh, these sums have 1.01 states per eV and atom at the Fermi level.", "The resistivity times λ is 8.11 × 10⁻¹⁶ Ω m² at 17° from the normal to the bc plane, 9.38 along b and 9.80 at 17° from c, with a harmonic mean of 9.04."]}, "run_times": {"this_property": ["r²SCAN single point with band energies, 29 runs (12 atoms, 224 k-points): from 16 s (bands at 102 k-points) to 62 s (bands at 1,080 k-points) on 16 vCPUs, summing to 17 min.", "BoltzTraP2, band interpolation and Boltzmann transport, 4 runs (12 atoms, 14 bands): from 7 s (102 irreducible k-points) to 21 s (1,936 irreducible k-points) on 4 vCPUs (Intel Xeon), summing to 47 s.", "BoltzTraP2, band interpolation and Boltzmann transport, 2 runs (12 atoms, 14 bands): 97 s (5,351 irreducible k-points) and 14 min (15,129 irreducible k-points) on 32 vCPUs.", "Together these used 13 vCPU-hours."]}}